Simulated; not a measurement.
{"film": "amorphous In–Ga–Zn oxide (In:Ga:Zn = 1:3:2)", "defect": "an oxygen vacancy", "method": "Plane-wave PAW DFT in VASP 6.6.1, with the potentials In_d, Ga_d_GW, Zn, O and H, at 450 eV, in a periodic amorphous cell of about 72 metal atoms, made self-consistent at the one k-point (¼, ¼, ¼). Each run begins with a rough one in PBEsol, which in a charged cell gives a BRMIX warning, as it starts from neutral atoms. Every run is a single point at a structure that r²SCAN relaxed in our DFT code, in a cell that a learned potential had quenched. A defect's structure is a minimum from a search about one site. It needn't be the lowest there, nor its charge the stable one. The cell has one defect for about 100 O, and a uniform background cancels any charge. Its O are matched to the perfect film's by the least movement, which also names any vacant site, and a distance from the defect is from the nearest of that site and its H. r²SCAN and LAK are meta-GGAs, and HSE06 is a screened hybrid. A shift is a core electron's binding energy, as XPS sees it, less its element's mean in the perfect cell. An initial-state shift has no hole, and is that of the depth of r²SCAN's 1s level, for the metals too. A shift with the hole comes from the cost in total energy of taking an electron from one atom's O 1s, In 3d, Ga 2p or Zn 2p shell and out of the cell, while the valence electrons relax, without spin, and the atoms and the other core electrons are held. That cost less the 1s level's depth is set against its mean over eight O, or two atoms of that metal, drawn at random from the perfect cell, and the difference is added to the initial-state shift. A defect's cell is aligned with the perfect one on the levels of the half of the atoms that lie furthest from the defect. The atoms described are any hydroxyl's O, the nearest metal to any H on metal and, where electrons are trapped, the nearby metal or pair of metals whose spheres gain most s electrons in r²SCAN. Beside an H, those must also match the metals that hold the electrons in our DFT code. If that leaves no O or no metal, the most changed one is added, which is that within 4 Å whose 1s level the defect moves most, up or down. In, Ga and Zn count as bonded to O within 2.65, 2.35 and 2.5 Å, and to H within 2.45, 2.2 and 2.25, and H to O within 1.3.", "film's_making": "The film is modelled by 8 cubic, periodic and stoichiometric cells of 168 atoms, with no surface and no hydrogen of their own. A learned potential cooled each from a melt, at 10 K/ps from 1,900 to 700 K, at no pressure. r²SCAN relaxed the cells to zero pressure, though a cube keeps a shear stress of about 1 GPa, and aged them: it put a vacancy (neutral, and +2) or a proton at each O, or a hydride beside each metal atom, relaxed, undid that and relaxed again, and kept any form that was over 0.04 eV lower with no O–O or metal–metal bond. A wider search can still find lower ones. A sputtered or ALD film isn't made so, and its structure may differ.", "known_errors": "An initial-state shift can have the wrong sign beside a defect: in our first 450 or so defects, r²SCAN's hole added 0.4 to 1.0 eV at a hydroxyl, and took 0.3 to 1.0 eV from a metal with trapped electrons, 0.2 ± 0.1 from a hydride's metal and 0.1 ± 0.2 from an O beside a vacancy. Beside a charged defect that was alone, with no free carriers, the shifts would be roughly 0.2 eV higher for each positive charge and lower for each negative one, which can be 100% of them, and that isn't added. The few drawn atoms leave the zero of the shifts with a hole unsure by about 0.04 eV, or 8% of a shift of 0.5 eV. In five defects' cells, a cutoff of 600 eV or four k-points moved r²SCAN's shifts by at most 0.01 eV, or 2% of their mean size. Between gases, such shifts were within about 5% of those of PySCF with all electrons, though each metal had only two or three gases. No larger cell was tried, and no second code has repeated a film.", "lab_check": "Against hydroxyls' measured O 1s shifts in eight crystalline hydroxides and oxyhydroxides, r²SCAN's were 14% (0.16 eV) off on average, mostly too small, which passes our bar of 25%. LAK's and HSE06's were 12% off. In amorphous InGaZnO₄, ZnGa₂O₄ and ZnAl₂O₄, seven separations of O 1s from a metal's line, less the same in that metal's own oxide, were 92% (0.23 eV) off in r²SCAN, which misses that bar, though the sources themselves scatter by 0.1 to 0.3 eV. The shifts of metal–metal bonds in GaSe and InSe had the right sign and were 33% too small, but are too few for a test. No shift at a vacancy or a hydride was checked.", "series": "XPS shifts: oxygen vacancies in amorphous In–Ga–Zn oxide (In:Ga:Zn = 1:3:2)", "cell": {"name": "cell 8, site 146", "atoms_with_no_defect": "In12 Ga36 Zn24 O96", "side_Å": 12.84, "film's_density_g/cm³": 5.48}, "charge": "0", "metals_about_the_vacant_site_in_the_perfect_film": "In2GaZn", "atoms_within_4_Å_of_the_defect_or_described_below,_by_their_numbers_in_this_cell,_xyz_in_Å": "the vacant site: 0.00 0.00 0.00; In 11: -1.69 0.30 0.61; Zn 48: -0.73 -1.34 -1.15; In 9: 1.73 -0.35 1.53; O 109: 0.25 1.77 -2.04; O 131: -1.24 -0.44 2.51; O 81: 2.80 0.52 -0.01; O 110: -1.55 2.47 0.29; O 130: 1.21 1.44 2.35; O 111: 1.67 -2.39 0.91; O 102: -0.79 -0.66 -2.97; Zn 54: 2.74 -0.36 -1.58; Ga 15: -0.20 3.12 -0.84; Ga 38: -1.35 1.06 -2.81; O 156: -0.05 -3.18 -1.31; O 86: -2.86 0.87 -1.78; O 89: -2.72 -2.00 -1.25; Ga 27: 0.33 -3.60 0.46; Zn 61: -0.50 -2.28 2.99; O 87: -1.23 -3.34 1.37; O 136: 2.03 -1.54 -2.86; O 97: -3.73 0.64 1.14", "about_this_form": ["The film doesn't go back once this defect is undone, so its changes include a lasting rearrangement."], "atoms": [{"line": "O 1s of atom 136", "is": "the most changed O within 4 Å", "neighbours_(and_how_many_O_each_metal_has)": "Ga at 1.87 Å (4 O), Zn at 1.88 Å (3 O), In at 2.07 Å (5 O)", "from_the_defect_Å": 3.83, "in_the_perfect_film": "Ga at 1.91 Å (4 O), Zn at 1.97 Å (3 O), Zn at 2.15 Å (4 O), In at 2.16 Å (5 O)", "moved_from_there_Å": 0.29, "initial-state_shift_in_r²SCAN_eV": -0.32, "of_which_the_change_from_the_perfect_film_eV": -0.63, "shift_with_the_hole_eV": {"r²SCAN": -0.36, "LAK": -0.36, "HSE06": -0.36}}, {"line": "In 3d of atom 11", "is": "a metal with a share of the trapped electrons", "neighbours": "O at 2.09, 2.13 and 2.19 Å; nearest metal Zn at 2.59 Å", "from_the_defect_Å": 1.83, "in_the_perfect_film": "O at 2.08, 2.08, 2.20, 2.20, 2.22 and 2.42 Å; nearest metal Ga at 3.05 Å", "moved_from_there_Å": 0.51, "s_electrons_gained_in_r²SCAN": 0.18, "initial-state_shift_in_r²SCAN_eV": -0.04, "of_which_the_change_from_the_perfect_film_eV": 0.27, "shift_with_the_hole_eV": {"r²SCAN": -0.6, "LAK": -0.62, "HSE06": -0.69}}, {"line": "Zn 2p of atom 48", "is": "a metal with a share of the trapped electrons", "neighbours": "O at 1.94, 1.98 and 2.09 Å; nearest metal In at 2.59 Å", "from_the_defect_Å": 1.91, "in_the_perfect_film": "O at 1.94, 1.94, 1.99 and 2.15 Å; nearest metal Ga at 2.98 Å", "moved_from_there_Å": 0.89, "s_electrons_gained_in_r²SCAN": 0.09, "initial-state_shift_in_r²SCAN_eV": 0.47, "of_which_the_change_from_the_perfect_film_eV": 0.33, "shift_with_the_hole_eV": {"r²SCAN": -0.31, "LAK": -0.42, "HSE06": -0.39}}], "other_atoms_within_4_Å": {"columns": "the atom (and its neighbours), its distance from the defect in Å, its initial-state shift in r²SCAN, and the change in that from the perfect film, in eV", "rows": ["In 9 (4 O, was 5 O) 2.34 0.08 0.34", "O 109 (InGa2) 2.71 0.60 0.39", "O 131 (InGaZn) 2.84 -0.34 0.00", "O 81 (InZn2) 2.85 -0.38 -0.14", "O 110 (In2GaZn) 2.93 0.11 0.34", "O 130 (InZn2) 3.01 -0.64 0.35", "O 111 (In2Ga) 3.05 0.08 0.06", "O 102 (InGaZn) 3.15 -0.30 0.05", "Zn 54 (3 O) 3.19 0.61 -0.16", "Ga 15 (5 O, was 4 O) 3.24 0.62 0.43", "Ga 38 (4 O, was 5 O) 3.29 0.03 0.10", "O 156 (Ga2Zn) 3.44 0.18 -0.13", "O 86 (Ga2Zn, was InGa2Zn) 3.48 -0.03 0.00", "O 89 (InGaZn, was In2Ga) 3.60 -0.12 -0.13", "Ga 27 (4 O) 3.64 -0.03 -0.04", "Zn 61 (5 O) 3.79 0.17 0.02", "O 87 (InGaZn2) 3.82 0.16 0.01", "O 97 (InZn2) 3.95 -0.65 0.06"]}, "initial-state_shifts_in_r²SCAN_of_the_cell's_95_O": {"mean_change_from_the_perfect_film_of_the_13_within_4_Å_eV": 0.02, "greatest_eV": {"here": 0.99, "at_the_same_sites_in_the_perfect_film": 1.01}, "number_over_+0.8_eV": {"here": 2, "at_the_same_sites_in_the_perfect_film": 2}}, "mean_seconds_for_one_hole_on_16_vCPUs,_with_the_last_two_starting_from_r²SCAN's_orbitals": {"the start in PBEsol": 281, "r²SCAN": 471, "LAK": 451, "HSE06": 2690}, "run_times": ["r²SCAN ground state, with core levels and field gradients, in VASP, 2 runs (167 to 168 atoms): 692 to 898 s each on 16 vCPUs (AMD EPYC, Intel Xeon).", "single points with a core hole in r²SCAN, then LAK, then HSE06, in VASP, 3 runs (167 atoms): 2,883 to 5,554 s each on 16 vCPUs (AMD EPYC, Intel Xeon).", "LAK ground state, with core levels and field gradients, in VASP (167 atoms): 832 s on 16 vCPUs (Intel Xeon).", "HSE06 ground state, with core levels and field gradients, in VASP (167 atoms): 3,789 s on 16 vCPUs (Intel Xeon)."]}